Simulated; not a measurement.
{"formula": "K2TiF6", "space_group": "P-3m1", "property": "orbital make-up of the electronic states", "method": {"name": "r²SCAN, with Löwdin's projections of the states", "program": "our DFT code", "known_error": "In our tests on 61 crystals, our DFT code and VASP agreed within 0.05 eV on a centre and 1 point on a share nine times in ten, but another choice of orbitals often changes a share by 10 to 60% of itself, and typically moves a centre by 0.1 eV, or by 0.3 for an early metal's d and 0.7 for a metal's p."}, "notes": ["Our DFT code projects the states on free atoms' orbitals, made orthogonal by Löwdin's method, and our own script averages over energy, so counts and shares are approximate.", "A shell's centre is the mean energy of the middle 80% of its filled states, over all its element's atoms, and its marks are the means around their 10% and 90% points. Its count includes its share of the bonds, so a formally empty shell has one too.", "What a shell has below the lowest energy that is counted, as in the 2s bands of N, O and F, is left out, so its count can be short.", "Energies are from the valence-band top, and states are counted down to −12 eV, or −17 for K 3p. A shell may have gaps between its marks, so its centre is a mean and needn't be a level. Weight in a distant band can pull a mark far out, and the centre too.", "The shares of the highest filled and the lowest empty state are means over any states that are degenerate with them. Those within 0.3 eV can differ, since a flatter band nearby can outweigh that state.", "The rest of the states lies in shells that aren't named, such as most elements' outer s, or in no orbital, as between the atoms. Most metals' empty p shells aren't projected on, so their neighbours' counts and shares take in part of that weight.", "The remaining notes are on the crystal's structure and ground state.", "The gap of a halide in r²SCAN is typically 25 to 35% too narrow, by our tests."], "caution": "The crystal's structure or ground state is in some doubt; see the notes after the results.", "values": {"filled_shells": {"K 3p": {"electrons_per_atom": 6.0, "centre_eV": -9.03, "lower_mark_eV": -9.1, "upper_mark_eV": -8.9}, "Ti 3d": {"electrons_per_atom": 1.8, "centre_eV": -2.41, "lower_mark_eV": -2.8, "upper_mark_eV": -1.9}, "F 2p": {"electrons_per_atom": 5.6, "centre_eV": -1.2, "lower_mark_eV": -2.5, "upper_mark_eV": -0.2}}, "shares_within_0.3_eV_of_the_valence_band_top_percent": {"F 2p": 99}, "shares_within_0.3_eV_of_the_conduction_band_bottom_percent": {"Ti 3d": 82, "F 2p": 16, "the rest": 3}, "shares_of_the_highest_filled_state_percent": {"F 2p": 100}, "shares_of_the_lowest_empty_state_percent": {"Ti 3d": 80, "F 2p": 15, "the rest": 4}}, "structure": {"cell": {"a": 5.7, "c": 4.603}, "sites": [["K", "2d", "1/3", "2/3", 0.2998], ["Ti", "1a", 0, 0, 0], ["F", "6i", 0.1576, 0.8424, 0.7735]], "relaxed_in": "r²SCAN", "starting_structure": "a measured one from the Crystallography Open Database"}, "ground_state": {"method": "r²SCAN", "program": "our DFT code", "energy_above_hull_meV_per_atom": 0, "magnetic_order": "none"}, "notes_on_the_results": {"notes": ["The highest energy at which K 3p holds most of the states is −8.89 eV, and the next band begins 6.00 eV above that.", "The remaining notes are on the crystal's structure and ground state.", "Learned potentials relaxed some other structures of this formula and put them higher, and DFT didn't calculate them, so one may still be lower."]}, "run_times": {"this_property": ["Our DFT code, r²SCAN single point with density of states (9 atoms, 150 k-points, 1,452-point k-mesh for the density of states): 6 s on 16 vCPUs (AMD EPYC)."]}}